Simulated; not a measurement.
{"formula": "Mg5CuAu6", "space_group": "Immm", "property": "plasma frequency and Fermi velocity", "method": {"name": "r²SCAN", "program": "The DFT code and BoltzTraP2 26.3.1", "known_error": "In our tests on 28 metals, its plasma frequencies missed the measured ones by 13% in the median and were mostly too high, most of all in the magnets Fe and FeSn, at 1.7 and 2.6 times the measured."}, "notes": ["BoltzTraP2 interpolated the bands from 9786 irreducible k-points. The sums over the Fermi surface are at 300 K, without spin–orbit coupling. The plasma frequency is Drude's, unscreened. All electrons are taken to have one mean free path λ, which isn't calculated. Correlations that make electrons heavier are left out."], "structure": {"cell": {"a": 4.576, "b": 6.473, "c": 13.708}, "sites": [["Mg", "2a", 0, 0, 0], ["Mg", "4i", 0, 0, 0.329], ["Mg", "4j", 0.5, 0, 0.1659], ["Cu", "2d", 0.5, 0, 0.5], ["Au", "4h", 0, 0.2381, 0.5], ["Au", "8l", 0, 0.2571, 0.1613]], "relaxed_in": "r²SCAN", "starting_structure": "a calculated one from the Alexandria database"}, "values": {"plasma_frequency_eV": 7.68, "rms_fermi_velocity_1e5_m_per_s": 12.2, "resistivity_times_mean_free_path_1e-16_ohm_m2": 10.6, "lowest_plasma_frequency_eV": 7.33, "highest_plasma_frequency_eV": 8.03, "resistivity_times_mean_free_path_along_best_axis_1e-16_ohm_m2": 9.73, "resistivity_times_mean_free_path_along_worst_axis_1e-16_ohm_m2": 11.5}, "ground_state": {"method": "r²SCAN", "program": "dft", "energy_above_hull_meV_per_atom": 12, "magnetic_order": "none"}, "notes_on_the_results": {"notes": ["The plasma frequency is 8.03 eV along a, 7.65 along b and 7.33 along c, with a root mean square of 7.68. On their own k-mesh, these sums have 0.26 states per eV and atom at the Fermi level.", "The resistivity times λ is 9.73 × 10⁻¹⁶ Ω m² along a, 10.7 along b and 11.5 along c, with a harmonic mean of 10.6."]}, "run_times": {"this_property": ["r²SCAN single point with band energies, 25 runs (12 atoms, 240 k-points): from 10 s (bands at 66 k-points) to 35 s (bands at 826 k-points) on 16 vCPUs, summing to 11 min.", "BoltzTraP2, band interpolation and Boltzmann transport, 4 runs (12 atoms, 8 bands): from 12 s (66 irreducible k-points) to 24 s (1,178 irreducible k-points) on 4 vCPUs (AMD EPYC), summing to 62 s.", "BoltzTraP2, band interpolation and Boltzmann transport, 2 runs (12 atoms, 8 bands): 46 s (3,306 irreducible k-points) and 5.5 min (9,786 irreducible k-points) on 32 vCPUs (AMD EPYC).", "Together these used 6.3 vCPU-hours."]}}